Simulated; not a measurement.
{"material": "anatase TiO₂ with 1 Y for Ti and 1 F for O in 16 formula units, in the lowest arrangement found, stress-free", "wanted": "its permittivity, soft modes and gap, as a capacitor's dielectric", "series": ["anatase TiO₂ with 1 M for Ti and 1 F for O in 16 formula units, in the lowest arrangement found, stress-free: M changes", "anatase TiO₂ with 1 Y for Ti in 16 formula units, made neutral, in the lowest arrangement found, stress-free: what makes it neutral changes", "anatase TiO₂ with n times 1 Y for Ti and 1 F for O, in the lowest arrangement found, stress-free: the share changes"], "method": "Plane-wave PAW DFT in VASP 6.6.1 (a patched build, r10), at 0 K and without spin, in a neutral periodic cell, Ti₁₅YO₃₁F. It has a cutoff of 600 eV, mostly the GW potentials, a correction for Pulay stress, and 4 k-points, moved a quarter of a step off Γ. The learned potential PET-MAD relaxed all 9 distinct arrangements of the added and missing atoms. It then searched for distortions from 196 shaken starts, and PBEsol relaxed its lowest minimum. The arrangements had two searches, of which the second and longer favoured symmetric ones, and replaced the first only if PBEsol put it 3 meV per formula unit lower. Each functional relaxed the atoms and the lattice itself, and went on downhill wherever a vibration at Γ was unstable, alone or with a strain, whose stiffness was taken from the learned potential. So only distortions with this cell's period were tried. Force constants are by central differences: along all 141 directions in PBEsol, and along the soft and polar ones (23 in r²SCAN+rVV10 and 27 in the LDA) in the others, with PBEsol's between the rest. Optical permittivities and Born charges are by perturbation theory, which VASP doesn't have for meta-GGAs. So each permittivity that is labelled r²SCAN+rVV10 has that functional's structure and forces, but PBEsol's optical part and Born charges on that structure. For fields of 1 MV/cm, the atoms are relaxed at fixed strain under the field's forces on their zero-field Born charges, with the symmetry that the field leaves. Gaps are on a finer mesh through Γ. A hybrid's is for the r²SCAN+rVV10 structure, as PBEsol's gap there plus the hybrid's change from it on a coarse mesh. The dielectric-dependent hybrid is PBE0 with its share of exact exchange set to 1 over PBEsol's mean optical permittivity there.", "definitions": "Permittivities are relative and at fixed strain, for one domain with classical ions at 0 K, and have no part from moving walls, hopping defects or carriers. a, b and c are the conventional axes of the ideal anatase structure, as this cell deforms them. Where it shears them, values along a, b and c are along the three perpendicular directions that lie nearest to them. A mean is a third of the trace. A numerical range is for every force constant being 0.1 eV/Å² stiffer or softer, and a permittivity is given as over a value where a direction that carries a dipole is too flat to resolve. The permittivity between two fields is the change in electric displacement over the change in field, each applied to the relaxed cell. An axis's soft mode is the lowest transverse vibration that gives at least a tenth of the ions' permittivity along it, or else the one that gives most. Where several give about a tenth, a slight change in the forces can change which that is. A negative frequency is an imaginary one. A polar distortion is one that allows a polarisation which the ions on their ideal sites wouldn't, and may be only a dopant's off-centring. Shifts are from the nearest ideal sites, less the anions' mean shift. Their polarisation has no part from the electrons, and includes that of the atoms that move around a dopant or vacancy, which isn't ferroelectricity. Space groups hold within 0.012 Å, and coordinations are Hoppe's effective ones. A cell's framework is the bonds of the cations on Ti's sites, up to 1.3 times each one's mean length. The cell counts as its phase while it keeps most of the ideal framework's bonds, gains few others, and keeps roughly its shape, so it may be tilted, distorted, or rebuilt around a dopant.", "known_errors": ["Against measurements, where the first method is judged by marks that were set beforehand. In these checks alone, a cell with any polar distortion counts as having a 1/ε of 0, since none of the measured crystals is ferroelectric.", "1/ε of rutile, anatase, SnO₂ and GeO₂ at room temperature, in r²SCAN+rVV10, PBEsol and the LDA: 7 values are off by a mean 27%, 31% and 21%, or with signs −23%, −31% and −19% (mark 20%). That misses.", "1/ε of rutile, titanates and BaZrO₃ under 50 K, in r²SCAN+rVV10, PBEsol and the LDA: 6 values are off by a mean 32%, 49% and 31%, or with signs −27%, −49% and −2.7% (mark 20%). That misses.", "1/ε between undoped oxides or their axes, in r²SCAN+rVV10, PBEsol and the LDA: 20 changes are off by 23%, 24% and 26% of their mean size (mark 50%); the sign is right in 20, 20 and 20 of 20 (mark 80%). That passes. Scored again afterwards, with each polar cell's own permittivity: 20 changes are off by 24%, 26% and 26% of their mean size; the sign is right in 20, 19 and 20 of 20.", "1/ε with doping or alloying, in rutile, perovskites and MgO, where Al in rutile has only a sign, in r²SCAN+rVV10, PBEsol and the LDA: 7 changes are off by 132%, 122% and 136% of their mean size (mark 50%); the sign is right in 8, 5 and 7 of 10 (mark 80%). That misses. Scored again afterwards, with each polar cell's own permittivity: 7 changes are off by 62%, 72% and 63% of their mean size; the sign is right in 8, 6 and 7 of 10.", "SrTiO₃'s permittivity between ±1 MV/cm at room temperature, from a fit that is probably extrapolated, and which of two directions in rutile a field lowers more, in r²SCAN+rVV10, PBEsol and the LDA: 1 value is off by 39%, 54% and 17%, or with signs 39%, 54% and 17% (mark 30%); the sign is right in 1, 1 and 1 of 1 (mark 100%). That misses.", "Undoped oxides' soft modes at room temperature, in r²SCAN+rVV10, PBEsol and the LDA: 11 values are off by a mean 17%, 27% and 15%, or with signs −14%, −27% and −9% (mark 15%). That misses.", "Undoped oxides' lattice constants at room temperature, in r²SCAN+rVV10, PBEsol and the LDA: 12 values are off by a mean 0.2%, 0.3% and 1.2%, or with signs −0.2%, −0.3% and −1.2% (mark 0.5%). That passes.", "Undoped oxides' optical permittivity, which for the first method is PBEsol's on its structure, in r²SCAN+rVV10, PBEsol and the LDA: 7 values are off by a mean 15%, 16% and 15%, or with signs 15%, 16% and 15% (mark 10%). That misses.", "Undoped oxides' gaps, mostly optical ones, in HSE06, the dielectric-dependent hybrid, r²SCAN+rVV10, PBEsol and the LDA: 18 values are off by a mean 8%, 6%, 29%, 42% and 40%, or with signs −2.6%, 3.0%, −29%, −42% and −40% (mark 10%); 11 changes are off by 38%, 20%, 38%, 48% and 43% of their mean size (mark 50%); the sign is right in 10, 11, 10, 9 and 10 of 11 (mark 80%). That passes.", "A ferroelectric cell's permittivity is that of one frozen domain. So a dopant or strain that makes it more polar can lower it here, and yet raise it at room temperature, by bringing the Curie point nearer. No such permittivity has a check against measurements.", "A finer k-mesh moved a soft mode's force constant by up to 0.1 eV/Å² in rutile, anatase and SrTiO₃, which is about 3% of a permittivity of 100, and 30% of one of 1,000. Equivalent axes can differ by as much. Four cases were repeated whole on finer meshes, which moved their gaps by under 1%.", "In the first 63 repeats in Quantum ESPRESSO, with other potentials, PBEsol's 1/ε differed by a median 3%. Soft crystals differed more: KTaO₃'s permittivity was about 330 here and 2,500 there, and BaO's 109 and 75.", "A doped cell is one arrangement, and not an average over them. So the arrangement, and the cell's shape, can decide the sign of a change, and of a trend with the share.", "The learned potential slightly favours polar forms. Of the first 135 cells that were searched again from another seed, two ended lower, by 1 and 4 meV per formula unit. "], "doubts": ["Some of these results are doubtful; see the notes after them."], "static_permittivity_along_a_b_c": {"r²SCAN+rVV10": [50.1, 65.1, 26.4], "PBEsol": [55.0, 69.6, 27.9], "LDA": [61.8, 90.3, 25.8]}, "mean_static_permittivity": {"r²SCAN+rVV10": 47.2, "PBEsol": 50.8, "LDA": 59.3}, "optical_permittivity_along_a_b_c": {"PBEsol on the r²SCAN+rVV10 structure": [6.3, 6.49, 5.94], "PBEsol": [6.29, 6.47, 5.93], "LDA": [6.34, 6.56, 5.96]}, "along b (the most polarisable axis in PBEsol)": {"static_permittivity's_numerical_range": {"r²SCAN+rVV10": [63.5, 66.9], "PBEsol": [67.7, 71.7], "LDA": [83.4, 102]}, "permittivity_between_fields_of_±1_MV_per_cm": {"r²SCAN+rVV10": 88.7, "PBEsol": 96.0, "LDA": 77.0}, "polarisation_gained_in_each_field_uC_per_cm2": {"r²SCAN+rVV10": [10.21, 5.33], "PBEsol": [11.11, 5.72], "LDA": [7.97, 5.49]}, "energy_stored_in_each_field_J_per_cm3": {"r²SCAN+rVV10": [3.0, 2.6], "PBEsol": [3.16, 2.79], "LDA": [2.68, 2.58]}}, "soft_mode_along_a_b_c_per_cm": {"r²SCAN+rVV10": [250, 243, 288], "PBEsol": [238, 159, 278], "LDA": [18, 46, 315]}, "its_share_of_the_ions'_permittivity": {"r²SCAN+rVV10": [0.59, 0.39, 0.1], "PBEsol": [0.59, 0.12, 0.13], "LDA": [0.32, 0.24, 0.21]}, "the_cell's_lowest_and_highest_optical_vibration_per_cm": {"PBEsol": [59, 823]}, "gap_eV": {"r²SCAN+rVV10": 2.55, "PBEsol": 2.16, "LDA": 2.13, "HSE06": 3.71, "dielectric-dependent hybrid": 3.61}, "dielectric-dependent_hybrid's_share_of_exact_exchange": 0.16, "space_group": {"r²SCAN+rVV10": "Pm, with a polar distortion", "PBEsol": "Pm, with a polar distortion", "LDA": "Pm, with a polar distortion"}, "a_b_c_A": {"r²SCAN+rVV10": [3.779, 3.802, 9.767], "PBEsol": [3.775, 3.797, 9.782], "LDA": [3.746, 3.767, 9.696]}, "angles_deg": {"r²SCAN+rVV10": [89.9, 90.0, 90.0], "PBEsol": [89.9, 90.0, 90.0], "LDA": [89.9, 90.0, 90.0]}, "volume_per_formula_unit_A3": {"r²SCAN+rVV10": 35.08, "PBEsol": 35.05, "LDA": 34.2}, "mean_polar_shift_of_Ti_along_a_b_c_A": {"r²SCAN+rVV10": [0.0, -0.007, 0.022], "PBEsol": [0.0, -0.008, 0.021], "LDA": [0.0, -0.004, 0.023]}, "polarisation_of_the_ions'_shifts_by_formal_charges_uC_per_cm2": {"r²SCAN+rVV10": 2.2, "PBEsol": 2.3, "LDA": 2.2}, "what_explains_them_in_r²SCAN+rVV10": {"by_element": {"Ti": {"mean_bond_A": 1.942, "shortest_bond_A": 1.845, "coordination": 5.8, "largest_shift_A": 0.19, "mean_PBEsol_born_charge_along_a_b_c_e": [6.3, 6.41, 5.6]}, "Y": {"mean_bond_A": 2.194, "shortest_bond_A": 2.113, "coordination": 5.8, "largest_shift_A": 0.01, "mean_PBEsol_born_charge_along_a_b_c_e": [3.68, 4.57, 4.22]}, "O": {"largest_shift_A": 0.38, "mean_PBEsol_born_charge_along_a_b_c_e": [-3.05, -3.22, -2.81]}, "F": {"largest_shift_A": 0.62, "mean_PBEsol_born_charge_along_a_b_c_e": [-3.49, -0.88, -0.94]}}, "framework's_bonds": {"ideal": 96, "lost": 1, "new": 0}, "valence_edge": {"over_the_mean_potential_at_the_oxygen_cores_eV": 122.29, "elements'_shares": {"O": 0.96}}, "conduction_edge": {"over_the_mean_potential_at_the_oxygen_cores_eV": 124.85, "elements'_shares": {"Ti": 0.97}}}, "changes": {"from": "anatase TiO₂, stress-free", "1000 over the mean static permittivity": {"r²SCAN+rVV10": 0.2, "PBEsol": 0.4, "LDA": -5.5, "methods_agree_on_the_sign": "too close to tell"}, "the permittivity between fields of ±1 MV/cm along the most polarisable axis": {"r²SCAN+rVV10": 31.4, "PBEsol": 33.4, "LDA": 23.9, "methods_agree_on_the_sign": "yes"}, "the gap, in eV": {"r²SCAN+rVV10": 0.0, "PBEsol": 0.02, "LDA": 0.02, "HSE06": 0.02, "dielectric-dependent hybrid": 0.11, "methods_agree_on_the_sign": "too close to tell"}}, "r²SCAN+rVV10_structure": {"cell_A": [[7.559, 0.0, 0.0], [0.0, 7.603, 0.008], [0.0, 0.01, 9.767]], "fractional_positions": {"Ti": "0.0003 0.0068 0.0004; 0.2500 0.2503 0.5027; 0.9996 0.2506 0.2521; 0.2500 0.0043 0.7554; 0.0002 0.4976 0.0001; 0.2500 0.7504 0.5160; 0.9907 0.7506 0.2313; 0.2500 0.4949 0.7551; 0.4997 0.0068 0.0004; 0.7500 0.2494 0.5075; 0.5004 0.2506 0.2521; 0.7500 0.9916 0.7598; 0.4998 0.4976 0.0001; 0.5093 0.7506 0.2313; 0.7500 0.4879 0.7590", "Y": "0.7500 0.7497 0.4979", "O": "0.0007 0.0024 0.2044; 0.2500 0.2500 0.7108; 0.0010 0.2501 0.4570; 0.2500 0.0005 0.9597; 0.2500 0.0026 0.5512; 0.0054 0.2511 0.0459; 0.2500 0.2508 0.2976; 0.0024 0.0022 0.7988; 0.9999 0.4989 0.2044; 0.2500 0.7501 0.7101; 0.0338 0.7505 0.4284; 0.2500 0.5017 0.9594; 0.2500 0.4981 0.5511; 0.9931 0.7508 0.0352; 0.0022 0.4977 0.7984; 0.4993 0.0024 0.2044; 0.7500 0.2493 0.7236; 0.4990 0.2501 0.4570; 0.7500 0.0095 0.9634; 0.7500 0.0157 0.5614; 0.4946 0.2511 0.0459; 0.7500 0.2496 0.2982; 0.4976 0.0022 0.7988; 0.5001 0.4989 0.2044; 0.7500 0.7503 0.7291; 0.4662 0.7505 0.4284; 0.7500 0.4903 0.9631; 0.7500 0.4834 0.5600; 0.5069 0.7508 0.0352; 0.7500 0.7509 0.2680; 0.4978 0.4977 0.7984", "F": "0.2500 0.7500 0.2276"}}, "notes_on_the_results": {"doubts": ["In r²SCAN+rVV10 and PBEsol a field of 1 MV/cm seems to switch the cell to another polarisation or form, which may even lie slightly lower, so the permittivity between the fields includes that jump, and may not be reversible.", "In r²SCAN+rVV10, PBEsol and the LDA the cell is polar, so its permittivity may be a frozen ferroelectric's, and far from that at room temperature.", "In the LDA a vibration is so flat that the space group, and the directions of any tilts or polarisation, aren't settled."]}, "run_times": ["a search with the learned potential PET-MAD (48 atoms): 433 s on 16 vCPUs (AMD EPYC).", "a search with the learned potential PET-MAD (48 atoms): 474 s on 32 vCPUs (AMD EPYC).", "PBEsol relaxation in VASP, 2 runs (48 atoms): 252 to 487 s each on 32 vCPUs (AMD EPYC, Intel Xeon).", "PBEsol forces on displaced atoms in VASP, 7 runs (48 atoms): 2,000 to 3,119 s each on 32 vCPUs (AMD EPYC).", "r²SCAN+rVV10 relaxation in VASP (48 atoms): 1,469 s on 32 vCPUs (AMD EPYC).", "PBEsol permittivity and Born charges by perturbation theory in VASP, 2 runs (48 atoms): 1,458 to 2,109 s each on 32 vCPUs (AMD EPYC).", "r²SCAN+rVV10 forces on displaced atoms in VASP, 4 runs (48 atoms): 1,372 to 1,948 s each on 32 vCPUs (AMD EPYC, Intel Xeon).", "r²SCAN+rVV10 relaxation under constant forces in VASP, 5 runs (48 atoms): 1,376 to 1,771 s each on 32 vCPUs (AMD EPYC, Intel Xeon).", "r²SCAN+rVV10 levels on a fine mesh in VASP (48 atoms): 1,445 s on 32 vCPUs (AMD EPYC).", "PBEsol relaxation under constant forces in VASP, 2 runs (48 atoms): 311 to 1,118 s each on 32 vCPUs (AMD EPYC).", "PBEsol levels on a fine mesh in VASP, 2 runs (48 atoms): 883 to 1,371 s each on 32 vCPUs (AMD EPYC).", "LDA relaxation in VASP (48 atoms): 501 s on 32 vCPUs (AMD EPYC).", "LDA forces on displaced atoms in VASP, 3 runs (48 atoms): 254 to 3,328 s each on 32 vCPUs (AMD EPYC).", "LDA permittivity and Born charges by perturbation theory in VASP (48 atoms): 1,653 s on 32 vCPUs (AMD EPYC).", "LDA relaxation under constant forces in VASP, 2 runs (48 atoms): 563 to 674 s each on 32 vCPUs (AMD EPYC).", "LDA levels on a fine mesh in VASP (48 atoms): 1,454 s on 32 vCPUs (Intel Xeon).", "HSE06 single point in VASP (48 atoms): 1,271 s on 32 vCPUs (Intel Xeon).", "dielectric-dependent hybrid single point in VASP (48 atoms): 1,017 s on 32 vCPUs (Intel Xeon)."]}